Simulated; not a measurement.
{"property": "adsorption energy", "adsorbate": "H2O", "adsorbate_name": "water", "adsorbate_formula": "H2O", "surface": "bare tetragonal SrTiO₃(001), SrO-ended", "series": ["Adsorption of the hydrides of C, N, O and F on bare tetragonal SrTiO₃(001), SrO-ended, changing the element", "Adsorption of water and the alcohols, ROH, on bare tetragonal SrTiO₃(001), SrO-ended, changing the group R", "Adsorption of OHx on bare tetragonal SrTiO₃(001), SrO-ended, changing the number of H", "Adsorption of oxidants on bare tetragonal SrTiO₃(001), SrO-ended, changing the oxidant", "Adsorption of H2O on bare TiO₂ and SrTiO₃, changing the form and face"], "definition": "The energy of the slab with one adsorbate, less those of the relaxed clean slab and the free adsorbate, so that a negative one means binding. It has no zero-point, thermal or spin–orbit term.", "method": "Plane-wave PAW DFT, with a dipole correction and Gaussian smearing of 0.01 eV, extrapolated to none. r²SCAN+rVV10 relaxed the slabs at a cutoff of 570 eV with a shifted 2×2 mesh. rev-vdW-DF2, RPBE-D3, HSE06-D3 and ωB97M-V are self-consistent single points on those structures, at 510 eV (570 for ωB97M-V). D3 is the dftd3 library's, with zero damping for RPBE and Becke–Johnson damping for HSE06. The free adsorbate is in a box, at Γ. The DFT code's cutoffs are the middle of a smooth edge, and its single points have its search for lower electronic states. The slab's runs have no spin, and that with the adsorbate was tested for a magnetic state.", "slab": "The slab was cut from the bulk crystal, with 5 planes, of which the lowest 2 are held. Its back is bare and relaxed. Its cell has 24 Sr, 56 O and 16 Ti, and one adsorbate on one side, which is 0.83 per nm².", "search": "The learned potential PET-MAD with D3 proposed poses from 80 starts and 24 further moves, and a second search proposed other sites for a product. DFT took a few steps in 7 trials, and went on to relax 4. The search was for the whole molecule, and didn't look for its reactions, whose products may lie much lower. Starts were put in contact, so a barrier may lie between the gas and a structure here.", "known_errors": "Against 25 measured energies of small molecules on bare MgO, TiO₂ and ZnO, r²SCAN+rVV10 passed our check. It missed them by 0.12 eV on average (20% of their mean), always binding too strongly, and changes between like cases by 0.08 eV (23%). The other methods' errors in the energies were 9% in rev-vdW-DF2, 17% in RPBE-D3, 24% in HSE06-D3 and 19% in ωB97M-V. In 76 adsorptions of molecules on silicon and, less often, its oxide and nitride, mostly weak ones, the mean differences from our values corrected to CCSD(T) were 8% (0.05 eV) for r²SCAN+rVV10, 10% for rev-vdW-DF2, 12% for ωB97M-V, 15% for RPBE-D3 and 17% for HSE06-D3. In 70 random cases, two searches that were at least as thorough as this one differed by over 0.05 eV in five (by up to 1.2 eV, or about 50%), and in a sixth only one of them found a minimum with the molecule whole. So a lower structure is missed in a few per cent or more. In 25 cases, 1.3 to 2 times the area moved the energy by 0.02 eV on average (1%), and 0.19 at most. In 27 cases on nine crystalline faces, a slab half as thick again moved it by 0.01 eV on average (1%) and 0.08 at most, but on rutile TiO₂(110) the thickness moved it by up to 0.3 eV (12%).", "notes": ["This slab is the plain cut of the crystal's low-temperature form, and leaves out any reconstruction of the real face."], "adsorption_energy_eV": {"r²SCAN+rVV10": -1.13, "rev-vdW-DF2": -1.0, "RPBE-D3": -0.9, "HSE06-D3": -1.11, "ωB97M-V": -0.99}, "agreement": "The 5 functionals agree on the sign. They span 0.23 eV, or 20% of r²SCAN+rVV10's value.", "lower_product_from_another_start": {"about": "So in r²SCAN+rVV10 the whole adsorbate is at best metastable. The barrier to this wasn't calculated and may be high, and other products may lie lower.", "binding": "It is split into OH (bonded to the surface's Sr) and H (bonded to the surface's O). Within the adsorbate 1 O–H bond opened.", "energy_from_the_same_zero_eV": {"r²SCAN+rVV10": -1.47, "rev-vdW-DF2": -1.36, "RPBE-D3": -1.42, "HSE06-D3": -1.48, "ωB97M-V": -1.45}}, "log10_of_the_desorption_rate_per_s": {"about": "Only an estimate, which takes the binding energy for the barrier. Its prefactor of 1e15 per second is assumed, and could be off by two or three powers of ten. Each 0.1 eV of error in the energy is about another, and r²SCAN+rVV10 mostly binds too strongly, so the true rate is probably higher, and may lie outside the range. A reaction may come first.", "150 °C": {"r²SCAN+rVV10": 2, "range_over_the_functionals": [2, 4]}, "300 °C": {"r²SCAN+rVV10": 5, "range_over_the_functionals": [5, 7]}}, "in_r²SCAN+rVV10": {"geometry": {"about": "A bond here is a distance within 0.4 Å of the sum of two covalent radii, or 0.3 Å with H.", "binding": "Its O is bonded to 2 Sr of the surface; 2 of its H are each bonded to 2 Sr of the surface. It donates 2 hydrogen bonds.", "bonds_to_the_surface": {"adsorbate O (which had bonds to 2 H) to surface Sr (which had bonds to 8 O)": {"ang": [2.71, 2.72], "bond_index_ICOBI": [0.09, 0.09]}, "adsorbate H (which had bonds to 1 O) to surface Sr (which had bonds to 8 O)": {"ang": [2.54, 2.54, 2.55, 2.55], "bond_index_ICOBI": [null, null, null, null]}}, "hydrogen_bonds_ang": [{"adsorbate O–H···O": 1.59}, {"adsorbate O–H···O": 1.59}], "height_of_its_lowest_O_over_the_outermost_O_and_Sr_ang": 1.67, "its_most_changed_bonds_free_and_adsorbed_ang": {"O–H": [[0.96, 1.022], [0.96, 1.022]]}, "angles_free_and_adsorbed_deg": {"at its bonded O": [[104.4], [113.4]]}, "largest_move_in_the_slab_but_for_H_ang": {"Sr": 0.16}, "shortest_distance_to_its_periodic_images_ang": 9.87}, "parts_of_the_energy_eV": {"straining_the_slab": 0.13, "straining_the_adsorbate": 0.26, "joining_the_two_in_those_shapes": -1.52}, "rVV10's_term_within_the_whole_eV": -0.12, "bader_charges_e": {"net_on_the_adsorbate's_atoms": -0.12, "at_its_closest_bonds_before_and_after": {"adsorbate O (which had bonds to 2 H)": [-1.14, -1.33], "adsorbate H (which had bonds to 1 O)": [0.57, 0.61], "surface Sr (which had bonds to 8 O)": [1.61, 1.61]}}, "dipole_of_the_free_adsorbate_debye": 1.84, "shift_of_the_vacuum_level_on_adsorption_eV": 0.57, "vibrations": {"about": "Harmonic and unscaled. The slab is fixed but for atoms bonded to the adsorbate (unless 6.5 or more times as heavy as their partner), so some modes are partly the slab's. The zero-point change is with all of it fixed. The adsorbed list has only modes with over 12% of their kinetic energy on the adsorbate. Modes against the surface are rough, and those under 100 cm⁻¹ aren't listed.", "free_per_cm": [3914, 3808, 1639], "adsorbed_per_cm": [2631, 2557, 1597, 1292, 1120, 968, 203, 178, 172, 168, 137, 104], "change_of_zero_point_energy_on_adsorption_eV": 0.08}, "structure": {"about": "In Å, from the slab's nearest atom, with z along the outward normal.", "cell_ang": [[11.005, 0.0, 0.0], [0.0, 11.005, 0.0], [0.0, 0.0, 25.0]], "adsorbate": ["O -1.50 -1.48 1.55", "H -0.89 -0.88 0.98", "H -2.10 -2.09 0.99"], "nearest_atoms_of_the_slab": ["O 0.00 0.00 0.00", "O -2.98 -2.97 0.00", "Sr -2.98 0.00 -0.18", "Sr -0.01 -2.97 -0.18", "O -1.42 -1.55 -1.84", "Ti -0.12 -0.12 -1.94", "Ti -2.86 -2.85 -1.93", "O -1.56 1.20 -1.96", "O -4.17 -1.42 -1.97", "O -1.54 -4.29 -1.97", "O 1.32 -1.44 -1.97", "Sr -0.09 2.64 -0.21", "Sr -5.61 -2.88 -0.21", "Sr 2.64 -0.10 -0.21", "Sr -2.88 -5.61 -0.21"]}}, "orbital_levels_from_the_vacuum_eV": {"about": "A thin slab's edges differ from a thick crystal's, and may be those of either face. An empty level within 1.2 eV of the vacuum is left out.", "r²SCAN+rVV10": {"clean_slab_over_the_whole_zone": {"highest_filled": -4.12, "lowest_empty": -1.72}, "free_adsorbate": {"highest_filled": -7.59}, "clean_slab_on_the_mesh": {"highest_filled": -4.13, "lowest_empty": -1.39}, "with_the_adsorbate_on_the_mesh": {"highest_filled": -4.69, "lowest_empty": -1.95, "shares_of_those_on_the_adsorbate": [0.0, 0.0]}}, "HSE06": {"clean_slab_over_the_whole_zone": {"highest_filled": -4.76, "lowest_empty": -1.23}, "free_adsorbate": {"highest_filled": -8.68}, "with_the_adsorbate_on_the_mesh": {"highest_filled": -5.35, "lowest_empty": -1.46, "shares_of_those_on_the_adsorbate": [0.0, 0.0]}}}, "runs_below": "They are those on the slab with its adsorbate, and any that ran out of memory. The references' had like inputs, and are left out with their warnings. The first steps were stopped after six on purpose, which the DFT code can call a failure.", "run_times": ["search for poses with the learned potential PET-MAD-S 1.6.0 and D3 (99 atoms): 1,073 s on 16 vCPUs (AMD EPYC).", "r²SCAN+rVV10 first steps from several poses in the DFT code, 3 runs (99 atoms): 161 to 647 s each on 8 vCPUs (AMD EPYC).", "r²SCAN+rVV10 relaxation, 3 runs (99 atoms): 197 to 477 s each on 8 vCPUs (AMD EPYC).", "relaxations with a learned potential, and not DFT (99 atoms): 30 s on one shared H100.", "r²SCAN+rVV10 forces at displaced structures, for vibrations, in the DFT code (99 atoms): 1,945 s on 8 vCPUs (AMD EPYC).", "r²SCAN+rVV10 single point, 2 runs (99 atoms): 293 to 505 s each on 16 vCPUs (Intel Xeon).", "rev-vdW-DF2 and RPBE single points, 2 runs (99 atoms): 102 to 144 s each on 8 vCPUs (AMD EPYC).", "HSE06 single point, 2 runs (99 atoms): 26 to 27 s each on one H200.", "ωB97M-V single point, 2 runs (99 atoms): 46 to 53 s each on one H200."]}